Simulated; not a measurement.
{"formula": "NbWMo", "space_group": "I4mm", "property": "optical response and colour of a metal", "method": {"name": "r²SCAN", "program": "dft", "known_error": "In our tests on 21 metals, its reflectance near 633 nm missed the measured one by 4 percentage points in the median, but by 19 to 28 in copper, TiN and AuAl₂, and in an earlier test by 38 in VN."}, "notes": ["The spectrum is that of independent particles, without local fields or spin–orbit coupling. The free electrons' damping isn't calculated, but taken as 0.1 eV. The transitions between bands are smeared by 0.1 eV, and their lifetimes, which would smooth peaks and dips, are left out.", "A reflectance is a flat surface's at normal incidence, and the colour is that of its mirror reflection in daylight. They and ε are means over polarisations. The film is free-standing and has that mean ε, and the sunlight is AM1.5G. The sphere is far smaller than the wavelength, and a value for a range is a mean over photon energy.", "The lowest plasmon is taken as the first energy at which ε₁ rises through zero with an ε₂ under 2, or under 5 if that zero is sharp. The strongest peak of energy loss can lie far higher. Over 8 eV ε₁ often grazes zero, so the plasmon can be many eV wide, and another zero could have counted. Its energy hasn't been tested against measurement."], "values": {"unscreened_plasma_energy_of_free_electrons_eV": 7.02, "least_unscreened_plasma_energy_over_polarisations_eV": 6.47, "polarisation_of_plasmon_and_onset": "across c", "lowest_plasmon_eV": 14.78, "interband_onset_eV": null, "reflectance_percent": {"450 nm": 58, "550 nm": 55, "633 nm": 58, "650 nm": 59}, "permittivity_at_633_nm": {"ε1": -1.6, "ε2": 25}, "interband_ε2": {"0.5 eV": 44, "0.75 eV": 53, "1 eV": 41, "1.25 eV": 37, "1.5 eV": 30, "2 eV": 24, "3 eV": 22, "5 eV": 24}, "plasmonic_quality_−ε1/ε2_at_633_nm": 0.07, "colour_CIELAB": {"L*": 80, "a*": 3, "b*": -1, "C*": 3}, "sunlight_absorbed_by_an_opaque_piece_percent": 35, "daylight_through_a_10_nm_film_percent": 18, "width_of_hyperbolic_range_eV": 0.0, "absorption_of_a_small_sphere_in_water_um2_per_um3": {"400 to 700 nm": 10, "700 to 1350 nm": 3.9}, "mean_interband_ε2_from_800_to_2500_nm": 41}, "structure": {"cell": {"a": 3.196, "c": 9.654}, "sites": [["Nb", "2a", 0, 0, 0], ["W", "2a", 0, 0, 0.328], ["Mo", "2a", 0, 0, 0.6692]], "relaxed_in": "r²SCAN", "starting_structure": "a calculated one from the Alexandria database"}, "ground_state": {"method": "r²SCAN", "program": "dft", "energy_above_hull_meV_per_atom": 14, "magnetic_order": "none"}, "notes_on_the_results": {"notes": ["The free electrons' plasma energy is 7.02 eV (7.3 across c and 6.5 along c). The plasmon is given for light polarised across c, where the crystal conducts best. That polarisation's ε₁ first rises through zero at 2.05 eV, but with an ε₂ of 23 that is too damped to count as a plasmon. The lowest zero that is sharp, or has little loss, is the plasmon at 14.78 eV.", "Up to 8 eV, the mean ε₂ of the transitions between bands has a local peak of 25 at 4.9 eV. For light polarised across c, the ε₂ of the transitions between bands is already over 1 at 0.3 eV, the lowest energy that is looked at, so no onset is given. A clear window, in which it stays under 1 just above the plasmon, is looked for only where the plasmon lies under 5 eV.", "At 633 nm, depending on the polarisation, it reflects 57% across c and 60% along c, a contrast of 2 points by the unrounded values.", "The absorption of a small sphere of it in water has no strong, clear peak between 0.5 and 5 eV, but rises to 22 μm² per μm³ by 5 eV. The sphere's plasmon needs ε₁ near −3.5 and a small ε₂.", "From 2.05 eV to 2.21 eV, ε₁ is negative for one polarisation and positive for another, and that is the widest of several such stretches. But to count as hyperbolic it has to be larger in size than ε₂ in both, and no such range is 0.05 eV wide. Within that stretch it comes nearest at 2.11 eV, where ε is 0.66 + 23i across c and −0.76 + 25i along c."]}, "run_times": {"this_property": ["r²SCAN single point with independent-particle optics (3 atoms, 1,200 k-points, 300-point k-mesh for the optics, 53 bands, k·p interpolation between the k-points): 24 s on 4 vCPUs (AMD EPYC)."]}}